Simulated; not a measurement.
{"formula": "C13H22O3", "space_group": "P2_1", "property": "spin–orbit splittings at the band edges", "method": {"name": "r²SCAN with spin–orbit coupling", "program": "dft", "known_error": "In our tests on 11 semiconductors with no atom heavier than tellurium, r²SCAN's split-off energies were typically 5% under the measured ones (in Carrier and Wei, arXiv:cond-mat/0403409), while its gaps are usually too narrow, and its spin splittings have had only one test against measurement (Sakano et al., arXiv:1205.3005)."}, "notes": ["The bands, and so the gap, were made self-consistent with spin–orbit coupling, with no atom moved.", "Coordinates of k are in the reciprocal axes of the conventional cell.", "The remaining notes are on the crystal's structure and ground state.", "In a crystal of molecules, the gap in r²SCAN+rVV10 was typically 35 to 45% narrower than by G₀W₀ in our tests."], "values": {"r²SCAN_gap_without_the_coupling_eV": 5.09, "r²SCAN_gap_with_the_coupling_eV": 5.09, "valence_top_at": "zone-boundary point k = (0.5, 0, 0)", "conduction_bottom_at": "zone-boundary point k = (0, 0.5, 0)", "valence_spin_splitting_meV": 0, "valence_spin_splitting_coefficient_α_eV_Å": "under 0.05", "conduction_spin_splitting_meV": 0}, "structure": {"cell": {"a": 8.267, "b": 7.103, "c": 9.847, "beta": 105.72}, "sites": [["C", "2a", 0.0079, 0, 0.3708], ["C", "2a", 0.0938, 0.7922, 0.7614], ["C", "2a", 0.1024, 0.4938, 0.8919], ["C", "2a", 0.1266, 0.5798, 0.7556], ["C", "2a", 0.1615, 0.2914, 0.9169], ["C", "2a", 0.3107, 0.5486, 0.7452], ["C", "2a", 0.3241, 0.6087, 0.5988], ["C", "2a", 0.3342, 0.2064, 0.6741], ["C", "2a", 0.3363, 0.7404, 0.2655], ["C", "2a", 0.347, 0.282, 0.925], ["C", "2a", 0.3922, 0.3517, 0.7919], ["C", "2a", 0.4062, 0.5457, 0.2786], ["C", "2a", 0.4121, 0.8618, 0.17], ["H", "2a", -0.0008, 0.3473, 0.6192], ["H", "2a", 0.0305, 0.0066, 0.1106], ["H", "2a", 0.0012, 0.5622, 0.5302], ["H", "2a", 0.0284, 0.317, 0.2191], ["H", "2a", 0.0883, 0.1984, 0.834], ["H", "2a", 0.0923, 0.8623, 0.6625], ["H", "2a", 0.1328, 0.0337, 0.3597], ["H", "2a", 0.1417, 0.2407, 0.0159], ["H", "2a", 0.1723, 0.5783, 0.9822], ["H", "2a", 0.1905, 0.8595, 0.8455], ["H", "2a", 0.2047, 0.1635, 0.6607], ["H", "2a", 0.1999, 0.731, 0.2272], ["H", "2a", 0.2509, 0.5152, 0.5169], ["H", "2a", 0.2708, 0.7499, 0.5757], ["H", "2a", 0.3485, 0.2563, 0.5733], ["H", "2a", 0.3684, 0.8024, 0.3711], ["H", "2a", 0.3876, 0.6481, 0.8213], ["H", "2a", 0.362, 0.8132, 0.0613], ["H", "2a", 0.3693, 1.0064, 0.1735], ["H", "2a", 0.396, 0.1388, 0.9479], ["H", "2a", 0.4153, 0.3689, 1.0143], ["H", "2a", 0.4471, 0.208, 0.3589], ["O", "2a", 0.3246, 0.4011, 0.2715], ["O", "2a", 0.4285, 0.0322, 0.706], ["O", "2a", 0.4902, 0.6054, 0.5838]], "relaxed_in": "r²SCAN+rVV10", "starting_structure": "a measured one from the Crystallography Open Database"}, "ground_state": {"method": "r²SCAN+rVV10", "program": "dft", "energy_above_hull_meV_per_atom": 107, "magnetic_order": "none"}, "notes_on_the_results": {"notes": ["Without the coupling, neither edge is a threefold level that lies clear of the other bands, so no split-off energy is given.", "Spins at the valence edge: the band's two branches lie within 1 meV of each other. Near the zone-boundary point k = (0.5, 0, 0) they have no splitting that is linear in k, or one with a coefficient under 0.05 eV Å.", "Spins at the conduction edge: the band's two branches lie within 1 meV of each other. At the zone-boundary point k = (0, 0.5, 0) the level is fourfold, or nearly, so no one linear coefficient describes it.", "The remaining notes are on the crystal's structure and ground state.", "Its volume ends 5% smaller than in the measured structure from which it began. The calculation leaves out thermal and zero-point expansion."]}, "run_times": {"this_property": ["r²SCAN single point, 2 runs (76 atoms): 8 s (18 k-points) and 24 s (72 k-points) on 16 vCPUs (AMD EPYC).", "r²SCAN single point with band energies, 3 runs (76 atoms, 18 k-points): from 14 s (bands at 21 k-points) to 29 s (bands at 56 k-points) on 16 vCPUs (AMD EPYC), summing to 59 s.", "r²SCAN+SOC single point with band energies (76 atoms, 18 k-points, with a search for the band edges over many further k-points): 2.0 min on 16 vCPUs (AMD EPYC).", "Together these used 56 vCPU-minutes."]}}